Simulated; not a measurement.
{"formula": "ThNi2Zn", "space_group": "R-3m", "property": "Bader charges", "method": {"name": "r²SCAN, with Bader's analysis of the density", "program": "our DFT code", "known_error": "In our tests on over 100 crystals, our DFT code's and VASP's mean charges of an element differed by 0.01 e in the median, and by about 0.3 e at most, in perchlorates, where our DFT code's match a calculation with all the electrons."}, "notes": ["A Bader charge is not an oxidation state: in a salt it's usually smaller, and in an alloy it also counts how the atoms share the space.", "Our own script averages the atoms' charges, and gives any maximum of the density on a bond between two like atoms of a non-metal or metalloid to those atoms.", "Electrons between the atoms, as in an electride, count as an atom's unless the density has a maximum there.", "The values leave out spin–orbit coupling."], "structure": {"cell": {"a": 4.173, "c": 13.569}, "sites": [["Th", "3a", 0, 0, 0], ["Ni", "6c", 0, 0, 0.2055], ["Zn", "3b", 0, 0, 0.5]], "relaxed_in": "r²SCAN", "starting_structure": "a calculated one from the Open Quantum Materials Database"}, "values": {"mean_charges_e": {"Th": 1.57, "Ni": -0.75, "Zn": -0.07}, "mean_basin_volumes_Å3": {"Th": 22.7, "Ni": 15.7, "Zn": 14.3}}, "ground_state": {"method": "r²SCAN", "program": "our DFT code", "energy_above_hull_meV_per_atom": 0, "magnetic_order": "none"}, "run_times": {"this_property": ["Our DFT code, r²SCAN single point with Bader charges (4 atoms, 3,584 k-points): 48 s on 4 vCPUs (Intel Xeon)."]}}